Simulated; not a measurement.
{"formula": "SrNi", "space_group": "Cmcm", "property": "orbital make-up of the electronic states", "method": {"name": "r²SCAN, with Löwdin's projections of the states", "program": "our DFT code", "known_error": "In our tests on 61 crystals, our DFT code and VASP agreed within 0.05 eV on a centre and 1 point on a share nine times in ten, but another choice of orbitals often changes a share by 10 to 60% of itself, and typically moves a centre by 0.1 eV, or by 0.3 for an early metal's d and 0.7 for a metal's p."}, "notes": ["Our DFT code projects the states on free atoms' orbitals, made orthogonal by Löwdin's method, and our own script averages over energy, so counts and shares are approximate.", "A shell's centre is the mean energy of the middle 80% of its filled states, over all its element's atoms, and its marks are the means around their 10% and 90% points. Its count includes its share of the bonds, so a formally empty shell has one too.", "Energies are from the Fermi level, and states are counted down to −12 eV. A shell may have gaps between its marks, so its centre is a mean and needn't be a level. Weight in a distant band can pull a mark far out, and the centre too.", "Densities of states are of both spins, and are converged to about 5%, except beside narrow peaks and in dips. Those at the Fermi level are averaged over about 0.1 eV, so beside a steep edge they take in its tail.", "The rest of the states lies in shells that aren't named, such as most elements' outer s, or in no orbital, as between the atoms. Most metals' empty p shells aren't projected on, so their neighbours' counts and shares take in part of that weight.", "The empty d shell of Sr is projected on for the shares, and not for the counts.", "The d shell of Sr is wide enough to take in part of the neighbours' states, so its weight at the Fermi level can be too high."], "structure": {"cell": {"a": 4.499, "b": 10.966, "c": 4.184}, "sites": [["Sr", "4c", 0, 0.1412, 0.25], ["Ni", "4c", 0, 0.4605, 0.25]], "relaxed_in": "r²SCAN", "starting_structure": "a calculated one, made by putting other elements into a structure from the Materials Project or the Crystallography Open Database and relaxing it with the learned potential PET-OMat"}, "values": {"filled_shells": {"Ni 3d": {"electrons_per_atom": 9.1, "centre_eV": -1.56, "lower_mark_eV": -2.5, "upper_mark_eV": -0.6}}, "states_at_the_fermi_level_per_eV_per_atom": 0.55, "mean_states_per_eV_per_atom_in_ranges_from_the_fermi_level": {"−1.5 to 0 eV": 1.81, "−0.3 to 0 eV": 0.58, "0 to 0.3 eV": 0.49, "0 to 1.5 eV": 0.69}, "shares_at_the_fermi_level_percent": {"Ni 3d": 50, "Sr 4d": 27, "the rest": 23}, "states_at_the_fermi_level_per_eV_per_atom_of_its_element": {"Sr 4d": 0.3, "Ni 3d": 0.56}}, "ground_state": {"method": "r²SCAN", "program": "our DFT code", "energy_above_hull_meV_per_atom": 80, "magnetic_order": "none"}, "notes_on_the_results": {"notes": ["Within 1.5 eV of the Fermi level the density of states, per eV and atom and averaged over about 0.1 eV, is highest (3.24) at −1.30 eV. It stays above half of that from −2.03 to −0.78 eV, which reaches beyond those 1.5 eV. Within 1.5 eV of the Fermi level it is lowest (0.43) at +0.15 eV.", "The remaining notes are on the crystal's structure and ground state.", "Another structure of this formula, one from OQMD in space group P6_3/mmc, lies 77 meV per atom below the crystal."]}, "run_times": {"this_property": ["Our DFT code, r²SCAN single point with density of states, 2 runs (4 atoms, 9×9×9 k-mesh, 16×16×16 k-mesh for the density of states): 17 to 20 s each on 16 vCPUs (AMD EPYC).", "Of these, the runs added for the analysis of the shells (methods run: r²SCAN) used 4.5 vCPU-minutes.", "Of these, the runs added for the analysis of the Fermi level (methods run: r²SCAN) used 5.3 vCPU-minutes.", "A calculation may also rest on runs that weren't added for it."]}}